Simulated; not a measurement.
{"formula": "Ra2CeNbO6", "space_group": "C2/m", "property": "electric field gradients and quadrupole couplings", "method": {"name": "r²SCAN+U (U = 1 eV on Ce)", "program": "dft", "known_error": "In our tests on 74 crystals, none a known magnet or with a U, 83 quadrupole couplings lay typically 10% from the measured ones, but small ones can be far off, and in four salts with nearly degenerate d orbitals Fe's Mössbauer splittings were mostly 1.6 to 3 times too large."}, "notes": ["The gradients are for atoms at rest. Vzz is the tensor's principal value of largest size. A coupling is the size of eQVzz/h, for the isotope's tabulated quadrupole moment Q (Stone, IAEA, INDC(NDS)-0833, 2021). A site's number counts its element's sites in the structure's order.", "Spin–orbit coupling is left out, which can move the gradients at and beside Ce. In our tests it moved some heavy elements' by next to nothing, and Bi's in Bi₂Se₃ by over half.", "We haven't compared a gradient at Ra with measurement, so the known error doesn't cover it.", "The gradients are those of the magnetic state, whose order, uneven filling of the orbitals or slight distortion can give a site a gradient or an asymmetry that the structure's symmetry forbids. Where it makes a site's atoms differ, the largest is given. An NQR line leaves out the hyperfine field of that order, which would split it.", "The remaining notes are on the crystal's structure and ground state.", "Nearly all the compounds of Ra from which the hull is built are copies of like elements' compounds, so a missing competing phase is likelier than usual.", "In our tests on UO₂, CeO₂ and CeF₃, the gap in r²SCAN+U was about 1 to 3 eV too narrow (against the measured gaps in Chen and Kaltsoyannis, J. Phys. Chem. C 126, 11426, 2022; Lukens et al., Chemical Science, 2023; and Itoh et al., Journal of Luminescence, 2009).", "r²SCAN+U can choose the wrong magnetic order, or give one to a crystal that really has none."], "caution": "Some of these results are doubtful; see the notes after them.", "structure": {"cell": {"a": 10.666, "b": 6.156, "c": 6.177, "beta": 125.32}, "sites": [["Ra", "4i", 0.2496, 0, 0.7489], ["Ce", "2a", 0, 0, 0], ["Nb", "2d", 0, 0.5, 0.5], ["O", "4i", 0.2708, 0, 0.2389], ["O", "8j", 0.0164, 0.2699, 0.2876]], "relaxed_in": "r²SCAN+U (U = 1 eV on Ce)", "starting_structure": "a guess, made by putting other elements into another crystal's structure, with its cell estimated from like compounds, by learned potentials and a fit to DFT's volumes"}, "values": {"sites": {"Ra": {"Vzz_1e21_V_per_m2": -3.12, "asymmetry": 0.72}, "Ce": {"Vzz_1e21_V_per_m2": null}, "Nb": {"Vzz_1e21_V_per_m2": 0.19, "asymmetry": 0.53, "Vzz_axis": "along b", "isotope": "93Nb", "quadrupole_coupling_size_MHz": 1.47, "highest_NQR_line_MHz": 0.239}, "O1": {"Vzz_1e21_V_per_m2": -1.21, "asymmetry": 0.26, "isotope": "17O", "quadrupole_coupling_size_MHz": 0.75, "highest_NQR_line_MHz": 0.222}, "O2": {"Vzz_1e21_V_per_m2": -1.25, "asymmetry": 0.06, "isotope": "17O", "quadrupole_coupling_size_MHz": 0.771, "highest_NQR_line_MHz": 0.231}}}, "ground_state": {"method": "r²SCAN+U", "program": "dft", "energy_above_hull_meV_per_atom": 0, "magnetic_order": "ferromagnetic", "kind_of_order_is_decided_in_this_method": false}, "notes_on_the_results": {"notes": ["In 10²¹ V/m², Vzz comes out as −0.92 (asymmetry 0.99) at Ce. That isn't given as a value, since the f shell may be partly filled, and this calculation can't be relied on for which of its orbitals are filled.", "By Löwdin's projections, Nb's d orbitals hold 3.04 electrons, and dxy + dx²−y² − (dxz + dyz)/2 − dz² is 0.00, with z along the axis of Vzz. These counts move charge from anions to cations, so they compare only between sites with like neighbours, and to about 0.03 electron. A positive imbalance makes Vzz more positive, but uneven p orbitals, which aren't counted, often outweigh it.", "Where the asymmetry is near 1, Vzz's sign and axis say little.", "The remaining notes are on the crystal's structure and ground state.", "The magnetic order is undecided, since the lowest states are too close to rank with confidence.", "The electrons with a U may settle in several states, and this is the lowest that a search found in this cell."]}, "run_times": {"this_property": ["r²SCAN+U single point with electric field gradients (10 atoms, 6×6×6 k-mesh, spin-polarised): 28 s on 16 vCPUs (Intel Xeon).", "r²SCAN+U single point (10 atoms, 6×6×6 k-mesh, spin-polarised): 31 s on 16 vCPUs (Intel Xeon).", "Together these used 16 vCPU-minutes."]}}